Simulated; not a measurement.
{"material": "CuGa₂ on SiGe(001)", "family": "metallic compounds on silicon and germanium", "design": {"semiconductor": "SiGe", "face": "(001)", "contact": "CuGa2"}, "name": "CuGa₂ on SiGe(001)", "semiconductor": "SiGe", "semiconductor_face": "(001)", "contact": "CuGa2", "contact_structure": "relaxed from COD 1524302", "contact_space_group": "P4/mmm", "spin": "none, so any magnetic order is left out", "terminating_element": null, "segregated_element": null, "method": "Periodic cells of alternating semiconductor and contact, each with two interfaces and its own orientation of the contact, which takes the strain. The learned potential PET-MAD chose each cell's endings and arrangement. Our DFT code then relaxed all but the semiconductor's middle in r²SCAN (PAW, 480 eV). A barrier joins r²SCAN's Fermi level to the bulk's HSE06 band edges through the electrostatic potential in that middle, with spin–orbit coupling in the valence edge. It and the interface energy are means of the cell's two interfaces. The interface energy is against the bulk semiconductor and the strained contact, whose strain energy is the learned potential's, at the chemical potentials given, which are in the middle of any range that is left free, and against the pure element for any added atoms. That with no reservoir has each cell at the potentials that favour it least, of those that the two crystals allow. A relaxation has settled once its forces are under 0.12 eV/Å and the next step promises under 0.03 eV, or once they are under 0.35 eV/Å and two steps have gained under 0.03 eV.", "check_against_measurements": {"summary": "This method failed its comparison with measurements on such contacts. Against published barriers of 12 compound contacts on Si and Ge, half of them sputtered nitrides and most with one reading, it was 0.30 eV off (root mean square). The difference between two contacts was 0.36 eV off, which is worse than the 0.26 eV of predicting none, and had the right sign in only 7 of 18 pairs that differ by 0.2 eV or more. Three of the nitrides, including the worst miss, had an amorphous layer at the interface, which the calculation lacks, but it fails without them too. SiGe and interface energies are unchecked. So these values are this method's, and aren't known to be a real contact's.", "properties": {}}, "notes": ["every interface is clean and at 0 K; the search lets the outer 3 to 4 Å of each crystal mix, which for a reactive metal can take up most or all of the contact, as that may be only 11 Å thick", "the search is short and can miss the lowest arrangement, and the barriers have no image lowering or band bending", "the k-mesh is shifted to leave out the zone's centre, so states at a band's very edge aren't sampled; a negative barrier means that the Fermi level lies in the band, and its size is rough", "VASP supplied the band edges' small steps from the k-mesh to the true extrema, and the spin–orbit shift", "SiGe is an ordered crystal, which stands for the alloy with equal parts"], "caution": "Some of these results are doubtful; see the notes after them.", "electron_barrier_eV": 0.89, "hole_barrier_eV": 0.14, "hse06_band_gap_eV": 1.03, "interface_energy_J_per_m2": 0.77, "interface_energy_with_no_reservoir_J_per_m2": 0.84, "values_are": "means over the cells", "cells_without_a_result": 0, "barrier_standard_error_eV": 0.07, "barrier_standard_error_is": "from the 0.14 eV by which such a contact's cells usually scatter", "chemical_potentials_against_the_elements_eV": {"Si": 0.01, "Ge": 0.01, "Cu": -0.12, "Ga": -0.06}, "cells": [{"contact_face": "(001)", "contact_strains_percent": [-1.5, -1.5], "area_angstrom2": 61.5, "formula": "Cu16Ga36Ge40Si36", "electron_barrier_eV": 0.89, "hole_barrier_eV": 0.14, "interface_energy_J_per_m2": 0.73, "rough_electron_barriers_at_the_semiconductors_upper_and_lower_faces_from_the_field_in_its_middle_eV": [0.94, 0.84], "k_mesh": [4, 4, 1], "largest_force_eV_per_angstrom": 0.037, "relaxation_settled": true, "thickest_mixed_layer_angstrom": 0.0, "contact_atoms": 52, "contact_atoms_over_3.6_angstrom_from_the_semiconductors": 42, "structure_from_the_learned_potential": {"lattice_angstrom": [[7.841, 0.0, 0.0], [0.0, 7.841, 0.0], [2.769, 1.946, 40.068]], "species": ["Cu", "Cu", "Cu", "Cu", "Cu", "Cu", "Cu", "Cu", "Ga", "Ga", "Ga", "Ga", "Ga", "Ga", "Ga", "Ga", "Ge", "Ge", "Ge", "Ge", "Si", "Si", "Si", "Si", "Ge", "Ge", "Ge", "Ge", "Si", "Si", "Si", "Si", "Ge", "Ge", "Ge", "Ge", "Si", "Si", "Si", "Si", "Ge", "Ge", "Ge", "Ge", "Si", "Si", "Si", "Si", "Ge", "Ge", "Ge", "Ge", "Si", "Si", "Si", "Si", "Ge", "Ge", "Ge", "Ge", "Si", "Si", "Si", "Si", "Ge", "Ge", "Ge", "Ge", "Si", "Si", "Si", "Si", "Ge", "Ge", "Ge", "Ge", "Si", "Si", "Si", "Si", "Ge", "Ge", "Ge", "Ge", "Si", "Si", "Si", "Si", "Ge", "Ge", "Ge", "Ge", "Ga", "Ga", "Ga", "Ga", "Ga", "Ga", "Ga", "Ga", "Ga", "Ga", "Ga", "Ga", "Cu", "Cu", "Cu", "Cu", "Cu", "Cu", "Cu", "Cu", "Ga", "Ga", "Ga", "Ga", "Ga", "Ga", "Ga", "Ga", "Ga", "Ga", "Ga", "Ga", "Ga", "Ga", "Ga", "Ga"], "cartesian_positions_angstrom": [[5.875, 5.89, -17.232], [1.955, 5.89, -17.232], [7.832, 3.905, -17.203], [3.911, 3.905, -17.204], [3.911, 0.036, -17.204], [7.832, 0.037, -17.203], [1.953, 1.969, -17.197], [5.875, 1.969, -17.197], [7.836, 5.892, -15.61], [3.915, 5.892, -15.608], [5.874, 0.041, -15.463], [1.953, 0.04, -15.463], [1.954, 3.896, -15.462], [5.875, 3.897, -15.462], [3.915, 1.97, -15.459], [7.836, 1.97, -15.456], [5.883, 7.168, -13.104], [1.962, 4.615, -13.104], [5.883, 4.615, -13.104], [1.962, 7.168, -13.104], [7.842, 4.042, -11.823], [3.922, 4.042, -11.824], [7.842, 7.736, -11.819], [3.921, 7.736, -11.82], [3.921, 1.969, -10.554], [7.842, 1.969, -10.55], [3.923, 5.887, -10.294], [7.843, 5.887, -10.291], [5.879, 1.966, -9.109], [1.962, 1.966, -9.109], [1.962, 5.887, -8.944], [5.881, 5.887, -8.945], [1.959, 3.891, -7.635], [5.882, 3.891, -7.635], [5.883, 0.039, -7.635], [1.96, 0.039, -7.634], [3.92, 3.905, -6.244], [3.921, 0.018, -6.244], [-0.0, 3.905, -6.242], [0.0, 0.019, -6.242], [3.921, 5.881, -4.852], [3.921, 1.96, -4.852], [0.0, 5.881, -4.852], [0.0, 1.96, -4.852], [5.881, 1.96, -3.465], [5.881, 5.881, -3.465], [1.96, 1.96, -3.465], [1.96, 5.881, -3.465], [5.881, 3.921, -2.079], [5.881, 0.0, -2.079], [1.96, 3.921, -2.079], [1.96, 0.0, -2.079], [0.0, 0.0, -0.693], [0.0, 3.921, -0.693], [3.921, 0.0, -0.693], [3.921, 3.921, -0.693], [0.0, 1.96, 0.693], [0.0, 5.881, 0.693], [3.921, 1.96, 0.693], [3.921, 5.881, 0.693], [1.96, 5.881, 2.079], [1.96, 1.96, 2.079], [5.881, 5.881, 2.079], [5.881, 1.96, 2.079], [1.96, 0.0, 3.465], [1.96, 3.921, 3.465], [5.881, 0.0, 3.465], [5.881, 3.921, 3.465], [3.921, 3.921, 4.852], [3.921, 0.0, 4.852], [7.841, 3.921, 4.852], [7.841, 0.0, 4.852], [3.92, 5.88, 6.243], [3.92, 1.959, 6.243], [7.841, 5.88, 6.241], [7.841, 1.959, 6.241], [5.881, 1.955, 7.634], [1.958, 1.955, 7.634], [1.958, 5.876, 7.635], [5.881, 5.876, 7.635], [1.954, 7.835, 9.026], [5.871, 3.914, 9.025], [1.953, 3.914, 9.025], [5.872, 7.835, 9.026], [7.833, 3.913, 10.425], [7.834, 7.833, 10.426], [3.913, 3.913, 10.428], [3.913, 7.834, 10.428], [0.047, 5.871, 11.813], [3.968, 5.871, 11.814], [0.047, 1.951, 11.812], [3.967, 1.951, 11.813], [2.021, 1.949, 13.29], [5.942, 1.949, 13.29], [5.942, 5.868, 13.29], [2.021, 5.868, 13.29], [6.609, 7.838, 15.176], [2.688, 7.838, 15.176], [2.688, 3.918, 15.177], [6.609, 3.918, 15.177], [4.664, 1.961, 15.465], [4.664, 5.881, 15.465], [0.744, 5.881, 15.465], [0.744, 1.961, 15.465], [4.737, 7.843, 17.059], [2.75, 5.882, 17.104], [4.737, 3.923, 17.059], [2.75, 1.964, 17.104], [0.816, 7.843, 17.059], [6.67, 5.882, 17.104], [0.816, 3.923, 17.059], [6.67, 1.964, 17.104], [6.696, 7.845, 18.742], [4.727, 5.884, 18.705], [6.696, 3.924, 18.747], [4.727, 1.964, 18.704], [2.775, 7.845, 18.743], [0.806, 5.884, 18.705], [2.776, 3.924, 18.747], [0.806, 1.964, 18.704], [6.683, 7.834, 21.233], [4.72, 5.87, 21.198], [6.683, 3.914, 21.239], [4.72, 1.955, 21.197], [2.762, 7.834, 21.234], [0.799, 5.87, 21.198], [2.762, 3.914, 21.238], [0.799, 1.956, 21.197]]}, "structure_relaxed_in_r2scan": {"lattice_angstrom": [[7.841, 0.0, 0.0], [0.0, 7.841, 0.0], [2.736, 1.95, 40.073]], "species": ["Cu", "Cu", "Cu", "Cu", "Cu", "Cu", "Cu", "Cu", "Ga", "Ga", "Ga", "Ga", "Ga", "Ga", "Ga", "Ga", "Ge", "Ge", "Ge", "Ge", "Si", "Si", "Si", "Si", "Ge", "Ge", "Ge", "Ge", "Si", "Si", "Si", "Si", "Ge", "Ge", "Ge", "Ge", "Si", "Si", "Si", "Si", "Ge", "Ge", "Ge", "Ge", "Si", "Si", "Si", "Si", "Ge", "Ge", "Ge", "Ge", "Si", "Si", "Si", "Si", "Ge", "Ge", "Ge", "Ge", "Si", "Si", "Si", "Si", "Ge", "Ge", "Ge", "Ge", "Si", "Si", "Si", "Si", "Ge", "Ge", "Ge", "Ge", "Si", "Si", "Si", "Si", "Ge", "Ge", "Ge", "Ge", "Si", "Si", "Si", "Si", "Ge", "Ge", "Ge", "Ge", "Ga", "Ga", "Ga", "Ga", "Ga", "Ga", "Ga", "Ga", "Ga", "Ga", "Ga", "Ga", "Cu", "Cu", "Cu", "Cu", "Cu", "Cu", "Cu", "Cu", "Ga", "Ga", "Ga", "Ga", "Ga", "Ga", "Ga", "Ga", "Ga", "Ga", "Ga", "Ga", "Ga", "Ga", "Ga", "Ga"], "cartesian_positions_angstrom": [[5.89, 5.888, -17.248], [1.969, 5.888, -17.248], [7.844, 3.878, -17.211], [3.924, 3.878, -17.211], [3.924, 0.056, -17.211], [7.844, 0.057, -17.211], [1.956, 1.967, -17.154], [5.876, 1.967, -17.154], [7.848, 5.888, -15.688], [3.927, 5.888, -15.689], [5.883, 0.01, -15.483], [1.963, 0.01, -15.483], [1.962, 3.924, -15.484], [5.883, 3.924, -15.484], [3.915, 1.967, -15.392], [7.836, 1.968, -15.391], [5.874, 7.169, -13.116], [1.953, 4.602, -13.117], [5.874, 4.602, -13.117], [1.953, 7.169, -13.116], [7.835, 4.031, -11.83], [3.915, 4.031, -11.831], [7.836, 7.738, -11.828], [3.915, 7.738, -11.829], [3.917, 1.964, -10.547], [7.838, 1.964, -10.545], [3.916, 5.884, -10.301], [7.837, 5.884, -10.3], [5.877, 1.963, -9.11], [1.958, 1.963, -9.11], [1.957, 5.884, -8.945], [5.877, 5.884, -8.945], [1.957, 3.886, -7.637], [5.878, 3.886, -7.637], [5.879, 0.039, -7.637], [1.957, 0.039, -7.637], [3.918, 3.904, -6.245], [3.918, 0.018, -6.246], [-0.002, 3.904, -6.244], [-0.002, 0.018, -6.245], [3.921, 5.881, -4.852], [3.921, 1.96, -4.852], [0.0, 5.881, -4.852], [0.0, 1.96, -4.852], [5.881, 1.96, -3.465], [5.881, 5.881, -3.465], [1.96, 1.96, -3.465], [1.96, 5.881, -3.465], [5.881, 3.921, -2.079], [5.881, 0.0, -2.079], [1.96, 3.921, -2.079], [1.96, 0.0, -2.079], [0.0, 0.0, -0.693], [0.0, 3.921, -0.693], [3.921, 0.0, -0.693], [3.921, 3.921, -0.693], [0.0, 1.96, 0.693], [0.0, 5.881, 0.693], [3.921, 1.96, 0.693], [3.921, 5.881, 0.693], [1.96, 5.881, 2.079], [1.96, 1.96, 2.079], [5.881, 5.881, 2.079], [5.881, 1.96, 2.079], [1.96, 0.0, 3.465], [1.96, 3.921, 3.465], [5.881, 0.0, 3.465], [5.881, 3.921, 3.465], [3.921, 3.921, 4.852], [3.921, 0.0, 4.852], [7.841, 3.921, 4.852], [7.841, 0.0, 4.852], [3.928, 5.88, 6.248], [3.928, 1.96, 6.248], [7.849, 5.88, 6.247], [7.849, 1.96, 6.247], [5.891, 1.958, 7.641], [1.97, 1.958, 7.641], [1.97, 5.879, 7.641], [5.891, 5.879, 7.641], [1.971, 7.838, 9.034], [5.889, 3.918, 9.033], [1.97, 3.918, 9.033], [5.89, 7.838, 9.034], [7.854, 3.918, 10.429], [7.855, 7.839, 10.43], [3.933, 3.918, 10.43], [3.934, 7.839, 10.431], [0.068, 5.878, 11.822], [3.988, 5.878, 11.823], [0.068, 1.959, 11.822], [3.988, 1.959, 11.823], [2.056, 1.957, 13.302], [5.977, 1.957, 13.302], [5.977, 5.875, 13.302], [2.056, 5.875, 13.302], [6.581, 7.84, 15.165], [2.66, 7.84, 15.166], [2.668, 3.92, 15.17], [6.589, 3.92, 15.17], [4.632, 1.956, 15.435], [4.632, 5.886, 15.435], [0.711, 5.886, 15.435], [0.711, 1.956, 15.435], [4.749, 7.842, 17.054], [2.726, 5.877, 17.105], [4.752, 3.922, 17.05], [2.726, 1.965, 17.105], [0.829, 7.842, 17.054], [6.647, 5.877, 17.105], [0.831, 3.922, 17.05], [6.647, 1.965, 17.105], [6.701, 7.842, 18.744], [4.71, 5.884, 18.7], [6.703, 3.921, 18.749], [4.71, 1.959, 18.7], [2.781, 7.842, 18.745], [0.789, 5.884, 18.7], [2.782, 3.921, 18.749], [0.789, 1.959, 18.7], [6.668, 7.838, 21.244], [4.702, 5.864, 21.201], [6.653, 3.917, 21.251], [4.702, 1.97, 21.201], [2.747, 7.838, 21.244], [0.782, 5.864, 21.201], [2.733, 3.917, 21.251], [0.782, 1.97, 21.201]]}}, {"contact_face": "(001)", "contact_strains_percent": [-1.5, -1.5], "area_angstrom2": 76.9, "formula": "Cu20Ga50Ge45Si40", "electron_barrier_eV": 0.89, "hole_barrier_eV": 0.14, "interface_energy_J_per_m2": 0.82, "k_mesh": [4, 4, 1], "largest_force_eV_per_angstrom": 0.045, "relaxation_settled": true, "thickest_mixed_layer_angstrom": 0.0, "contact_atoms": 70, "contact_atoms_over_3.6_angstrom_from_the_semiconductors": 60, "structure_from_the_learned_potential": {"lattice_angstrom": [[3.921, 7.841, 0.0], [-7.841, 3.921, 0.0], [-2.313, -2.458, 38.717]], "species": ["Ga", "Ga", "Ga", "Ga", "Ga", "Ga", "Ga", "Ga", "Ga", "Ga", "Ga", "Ga", "Ga", "Ga", "Ga", "Ge", "Ge", "Ge", "Ge", "Ge", "Si", "Si", "Si", "Si", "Si", "Ge", "Ge", "Ge", "Ge", "Ge", "Si", "Si", "Si", "Si", "Si", "Ge", "Ge", "Ge", "Ge", "Ge", "Si", "Si", "Si", "Si", "Si", "Ge", "Ge", "Ge", "Ge", "Ge", "Si", "Si", "Si", "Si", "Si", "Ge", "Ge", "Ge", "Ge", "Ge", "Si", "Si", "Si", "Si", "Si", "Ge", "Ge", "Ge", "Ge", "Ge", "Si", "Si", "Si", "Si", "Si", "Ge", "Ge", "Ge", "Ge", "Ge", "Si", "Si", "Si", "Si", "Si", "Ge", "Ge", "Ge", "Ge", "Ge", "Si", "Si", "Si", "Si", "Si", "Ge", "Ge", "Ge", "Ge", "Ge", "Ga", "Ga", "Ga", "Ga", "Ga", "Ga", "Ga", "Ga", "Ga", "Ga", "Ga", "Ga", "Ga", "Ga", "Ga", "Cu", "Cu", "Cu", "Cu", "Cu", "Cu", "Cu", "Cu", "Cu", "Cu", "Ga", "Ga", "Ga", "Ga", "Ga", "Ga", "Ga", "Ga", "Ga", "Ga", "Ga", "Ga", "Ga", "Ga", "Ga", "Ga", "Ga", "Ga", "Ga", "Ga", "Cu", "Cu", "Cu", "Cu", "Cu", "Cu", "Cu", "Cu", "Cu", "Cu"], "cartesian_positions_angstrom": [[3.894, 7.834, -14.106], [0.432, 2.767, -14.159], [-4.405, 8.974, -14.151], [-1.988, 5.872, -14.064], [1.17, 8.192, -13.964], [-5.145, 3.561, -13.957], [0.742, 5.443, -14.067], [-4.718, 6.303, -14.059], [-1.652, 8.527, -13.923], [-2.315, 3.218, -13.924], [-3.663, 7.857, -11.989], [-0.249, 3.917, -11.994], [-3.831, 3.842, -11.844], [-0.121, 7.922, -11.838], [-3.926, 11.762, -11.712], [-3.862, 5.883, -10.501], [-0.063, 5.882, -10.496], [-0.028, 2.018, -10.416], [-3.887, 9.751, -10.409], [-0.002, 9.804, -10.332], [-5.854, 5.916, -9.098], [1.933, 5.854, -9.099], [-1.963, 5.883, -9.029], [-1.955, 1.956, -8.99], [-1.964, 9.813, -8.983], [-5.88, 7.845, -7.654], [1.963, 7.807, -7.649], [-5.882, 3.963, -7.647], [-1.959, 7.837, -7.617], [-1.962, 3.928, -7.618], [0.007, 7.835, -6.243], [-3.927, 3.928, -6.242], [-3.928, 7.842, -6.244], [-0.0, 0.001, -6.25], [0.006, 3.921, -6.245], [-3.921, 1.96, -4.852], [-3.921, 5.881, -4.852], [-3.921, 9.802, -4.852], [0.0, 1.96, -4.852], [0.0, 5.881, -4.852], [1.96, 5.881, -3.465], [-1.96, 1.96, -3.465], [-1.96, 5.881, -3.465], [-1.96, 9.802, -3.465], [-5.881, 5.881, -3.465], [1.96, 7.841, -2.079], [-1.96, 3.921, -2.079], [-1.96, 7.841, -2.079], [-5.881, 3.921, -2.079], [1.96, 3.921, -2.079], [-3.921, 7.841, -0.693], [0.0, 0.0, -0.693], [0.0, 3.921, -0.693], [0.0, 7.841, -0.693], [-3.921, 3.921, -0.693], [-3.921, 9.802, 0.693], [0.0, 1.96, 0.693], [0.0, 5.881, 0.693], [-3.921, 1.96, 0.693], [-3.921, 5.881, 0.693], [-1.96, 5.881, 2.079], [-1.96, 9.802, 2.079], [-5.881, 5.881, 2.079], [1.96, 5.881, 2.079], [-1.96, 1.96, 2.079], [-1.96, 7.841, 3.465], [-5.881, 3.921, 3.465], [1.96, 3.921, 3.465], [1.96, 7.841, 3.465], [-1.96, 3.921, 3.465], [0.0, 3.921, 4.852], [0.0, 7.841, 4.852], [-3.921, 3.921, 4.852], [-3.921, 7.841, 4.852], [0.0, 0.0, 4.852], [-0.003, 5.877, 6.251], [-3.92, 1.955, 6.243], [-3.917, 5.88, 6.239], [-3.928, 9.802, 6.239], [0.004, 1.962, 6.247], [-1.969, 9.787, 7.625], [-1.959, 1.961, 7.638], [-5.869, 5.887, 7.634], [1.959, 5.869, 7.642], [-1.97, 5.876, 7.643], [-5.861, 3.911, 8.997], [1.95, 7.835, 9.022], [-2.004, 7.836, 9.037], [-1.955, 3.915, 9.044], [-5.858, 7.836, 9.055], [-3.896, 11.733, 10.375], [-0.042, 7.864, 10.399], [-3.927, 3.894, 10.435], [0.018, 3.915, 10.435], [-3.926, 7.837, 10.521], [0.001, 1.904, 11.754], [0.018, 5.915, 11.768], [-0.035, 9.788, 11.843], [-3.883, 9.85, 11.872], [-3.949, 5.814, 11.888], [-1.94, 1.815, 13.183], [-1.918, 5.764, 13.222], [1.947, 6.191, 13.207], [-5.962, 5.712, 13.297], [-1.943, 9.907, 13.457], [1.966, 8.071, 15.254], [-6.975, 3.809, 15.345], [-3.906, 6.179, 15.394], [-1.643, 3.084, 15.336], [-4.344, 3.45, 15.424], [-3.486, 8.853, 15.451], [-0.829, 8.516, 15.444], [1.623, 5.306, 15.471], [1.205, 2.638, 15.51], [-1.196, 5.805, 15.546], [0.448, 6.963, 17.09], [-0.029, 4.182, 17.096], [-0.428, 1.44, 17.048], [3.159, 6.596, 17.092], [-2.336, 7.36, 17.245], [-2.736, 4.576, 17.179], [-3.127, 1.829, 17.097], [-5.092, 7.724, 17.204], [-5.493, 4.96, 17.206], [-1.962, 10.103, 17.243], [1.972, 8.122, 18.782], [1.565, 5.389, 18.788], [1.138, 2.619, 18.787], [-7.094, 3.825, 18.818], [-0.738, 8.512, 18.807], [-1.139, 5.763, 18.815], [-1.563, 2.994, 18.783], [-3.547, 8.927, 18.823], [-3.916, 6.152, 18.793], [-4.29, 3.405, 18.815], [1.953, 8.076, 21.287], [1.582, 5.372, 21.31], [1.213, 2.674, 21.289], [-7.036, 3.782, 21.3], [-0.795, 8.477, 21.297], [-1.177, 5.794, 21.323], [-1.562, 3.048, 21.282], [-3.499, 8.868, 21.322], [-3.882, 6.188, 21.286], [-4.299, 3.414, 21.286], [0.348, 6.958, 23.035], [-0.004, 4.236, 22.959], [-0.381, 1.46, 22.827], [3.167, 6.512, 22.951], [-2.344, 7.337, 23.08], [-2.738, 4.612, 22.944], [-3.15, 1.835, 22.864], [-5.025, 7.714, 23.038], [-5.448, 5.003, 22.867], [-1.946, 10.061, 22.945]]}, "structure_relaxed_in_r2scan": {"lattice_angstrom": [[3.921, 7.841, 0.0], [-7.841, 3.921, 0.0], [-2.303, -2.435, 38.791]], "species": ["Ga", "Ga", "Ga", "Ga", "Ga", "Ga", "Ga", "Ga", "Ga", "Ga", "Ga", "Ga", "Ga", "Ga", "Ga", "Ge", "Ge", "Ge", "Ge", "Ge", "Si", "Si", "Si", "Si", "Si", "Ge", "Ge", "Ge", "Ge", "Ge", "Si", "Si", "Si", "Si", "Si", "Ge", "Ge", "Ge", "Ge", "Ge", "Si", "Si", "Si", "Si", "Si", "Ge", "Ge", "Ge", "Ge", "Ge", "Si", "Si", "Si", "Si", "Si", "Ge", "Ge", "Ge", "Ge", "Ge", "Si", "Si", "Si", "Si", "Si", "Ge", "Ge", "Ge", "Ge", "Ge", "Si", "Si", "Si", "Si", "Si", "Ge", "Ge", "Ge", "Ge", "Ge", "Si", "Si", "Si", "Si", "Si", "Ge", "Ge", "Ge", "Ge", "Ge", "Si", "Si", "Si", "Si", "Si", "Ge", "Ge", "Ge", "Ge", "Ge", "Ga", "Ga", "Ga", "Ga", "Ga", "Ga", "Ga", "Ga", "Ga", "Ga", "Ga", "Ga", "Ga", "Ga", "Ga", "Cu", "Cu", "Cu", "Cu", "Cu", "Cu", "Cu", "Cu", "Cu", "Cu", "Ga", "Ga", "Ga", "Ga", "Ga", "Ga", "Ga", "Ga", "Ga", "Ga", "Ga", "Ga", "Ga", "Ga", "Ga", "Ga", "Ga", "Ga", "Ga", "Ga", "Cu", "Cu", "Cu", "Cu", "Cu", "Cu", "Cu", "Cu", "Cu", "Cu"], "cartesian_positions_angstrom": [[3.886, 7.824, -14.13], [0.433, 2.749, -14.167], [-4.424, 8.958, -14.144], [-1.997, 5.847, -14.189], [1.178, 8.175, -13.966], [-5.171, 3.542, -13.96], [0.721, 5.426, -14.094], [-4.716, 6.274, -14.07], [-1.669, 8.513, -13.888], [-2.307, 3.196, -13.901], [-3.651, 7.873, -11.966], [-0.203, 3.925, -11.982], [-3.846, 3.846, -11.836], [-0.116, 7.924, -11.818], [-3.924, 11.763, -11.722], [-3.868, 5.884, -10.48], [-0.048, 5.891, -10.461], [-0.032, 2.019, -10.391], [-3.886, 9.759, -10.374], [-0.002, 9.808, -10.306], [-5.856, 5.915, -9.081], [1.941, 5.862, -9.07], [-1.962, 5.883, -9.019], [-1.958, 1.96, -8.973], [-1.96, 9.818, -8.963], [-5.88, 7.844, -7.644], [1.965, 7.815, -7.633], [-5.884, 3.963, -7.632], [-1.955, 7.836, -7.607], [-1.965, 3.934, -7.607], [0.008, 7.836, -6.238], [-3.927, 3.928, -6.237], [-3.924, 7.842, -6.242], [0.001, 0.002, -6.242], [0.005, 3.921, -6.243], [-3.921, 1.96, -4.852], [-3.921, 5.881, -4.852], [-3.921, 9.802, -4.852], [0.0, 1.96, -4.852], [0.0, 5.881, -4.852], [1.96, 5.881, -3.465], [-1.96, 1.96, -3.465], [-1.96, 5.881, -3.465], [-1.96, 9.802, -3.465], [-5.881, 5.881, -3.465], [1.96, 7.841, -2.079], [-1.96, 3.921, -2.079], [-1.96, 7.841, -2.079], [-5.881, 3.921, -2.079], [1.96, 3.921, -2.079], [-3.921, 7.841, -0.693], [0.0, 0.0, -0.693], [0.0, 3.921, -0.693], [0.0, 7.841, -0.693], [-3.921, 3.921, -0.693], [-3.921, 9.802, 0.693], [0.0, 1.96, 0.693], [0.0, 5.881, 0.693], [-3.921, 1.96, 0.693], [-3.921, 5.881, 0.693], [-1.96, 5.881, 2.079], [-1.96, 9.802, 2.079], [-5.881, 5.881, 2.079], [1.96, 5.881, 2.079], [-1.96, 1.96, 2.079], [-1.96, 7.841, 3.465], [-5.881, 3.921, 3.465], [1.96, 3.921, 3.465], [1.96, 7.841, 3.465], [-1.96, 3.921, 3.465], [0.0, 3.921, 4.852], [0.0, 7.841, 4.852], [-3.921, 3.921, 4.852], [-3.921, 7.841, 4.852], [0.0, 0.0, 4.852], [-0.008, 5.877, 6.242], [-3.923, 1.956, 6.237], [-3.919, 5.88, 6.231], [-3.93, 9.803, 6.235], [0.005, 1.963, 6.238], [-1.97, 9.792, 7.617], [-1.96, 1.96, 7.62], [-5.868, 5.887, 7.621], [1.953, 5.877, 7.628], [-1.973, 5.874, 7.631], [-5.867, 3.918, 8.977], [1.942, 7.841, 8.999], [-2.002, 7.836, 9.012], [-1.966, 3.912, 9.017], [-5.862, 7.84, 9.024], [-3.909, 11.749, 10.344], [-0.042, 7.857, 10.377], [-3.933, 3.894, 10.408], [0.012, 3.915, 10.391], [-3.928, 7.841, 10.476], [-0.026, 1.923, 11.714], [0.02, 5.9, 11.726], [-0.056, 9.786, 11.807], [-3.893, 9.858, 11.807], [-3.951, 5.826, 11.835], [-1.964, 1.838, 13.168], [-1.921, 5.777, 13.183], [1.949, 6.175, 13.173], [-5.966, 5.742, 13.24], [-1.978, 9.924, 13.435], [1.975, 8.056, 15.209], [-6.985, 3.807, 15.316], [-3.922, 6.164, 15.427], [-1.641, 3.112, 15.316], [-4.323, 3.439, 15.451], [-3.475, 8.85, 15.441], [-0.807, 8.525, 15.426], [1.641, 5.286, 15.444], [1.215, 2.638, 15.481], [-1.209, 5.818, 15.522], [0.46, 6.946, 17.082], [-0.018, 4.187, 17.092], [-0.415, 1.443, 17.045], [3.148, 6.583, 17.099], [-2.322, 7.366, 17.254], [-2.703, 4.575, 17.222], [-3.099, 1.829, 17.122], [-5.091, 7.723, 17.223], [-5.508, 4.952, 17.232], [-1.963, 10.099, 17.261], [1.977, 8.121, 18.787], [1.568, 5.372, 18.81], [1.144, 2.605, 18.803], [-7.102, 3.806, 18.828], [-0.72, 8.52, 18.824], [-1.115, 5.784, 18.834], [-1.53, 3.006, 18.795], [-3.546, 8.92, 18.847], [-3.907, 6.15, 18.826], [-4.284, 3.411, 18.837], [1.981, 8.066, 21.303], [1.579, 5.39, 21.322], [1.193, 2.694, 21.309], [-7.024, 3.782, 21.321], [-0.775, 8.464, 21.316], [-1.18, 5.803, 21.347], [-1.567, 3.045, 21.3], [-3.486, 8.858, 21.353], [-3.902, 6.206, 21.318], [-4.3, 3.415, 21.327], [0.352, 6.961, 23.073], [0.002, 4.24, 22.988], [-0.373, 1.465, 22.873], [3.177, 6.51, 22.972], [-2.346, 7.331, 23.129], [-2.728, 4.639, 22.97], [-3.138, 1.801, 22.881], [-5.039, 7.717, 23.077], [-5.45, 5.035, 22.889], [-1.948, 10.029, 22.965]]}}, {"contact_face": "(100)", "contact_strains_percent": [-1.5, -3.5], "area_angstrom2": 61.5, "formula": "Cu16Ga40Ge40Si36", "electron_barrier_eV": 0.94, "hole_barrier_eV": 0.1, "interface_energy_J_per_m2": 0.67, "k_mesh": [4, 4, 1], "largest_force_eV_per_angstrom": 0.017, "relaxation_settled": true, "thickest_mixed_layer_angstrom": 0.0, "contact_atoms": 56, "contact_atoms_over_3.6_angstrom_from_the_semiconductors": 48, "structure_from_the_learned_potential": {"lattice_angstrom": [[7.841, 0.0, 0.0], [0.0, 7.841, 0.0], [-1.908, -1.94, 41.75]], "species": ["Ga", "Ga", "Ga", "Ga", "Ga", "Ga", "Ga", "Ga", "Cu", "Cu", "Cu", "Cu", "Ga", "Ga", "Ga", "Ga", "Ga", "Ga", "Ga", "Ga", "Ge", "Ge", "Ge", "Ge", "Si", "Si", "Si", "Si", "Ge", "Ge", "Ge", "Ge", "Si", "Si", "Si", "Si", "Ge", "Ge", "Ge", "Ge", "Si", "Si", "Si", "Si", "Ge", "Ge", "Ge", "Ge", "Si", "Si", "Si", "Si", "Ge", "Ge", "Ge", "Ge", "Si", "Si", "Si", "Si", "Ge", "Ge", "Ge", "Ge", "Si", "Si", "Si", "Si", "Ge", "Ge", "Ge", "Ge", "Si", "Si", "Si", "Si", "Ge", "Ge", "Ge", "Ge", "Si", "Si", "Si", "Si", "Ge", "Ge", "Ge", "Ge", "Si", "Si", "Si", "Si", "Ge", "Ge", "Ge", "Ge", "Ga", "Ga", "Ga", "Ga", "Ga", "Ga", "Ga", "Ga", "Cu", "Cu", "Cu", "Cu", "Ga", "Ga", "Ga", "Ga", "Ga", "Ga", "Ga", "Ga", "Cu", "Cu", "Cu", "Cu", "Ga", "Ga", "Ga", "Ga", "Ga", "Ga", "Ga", "Ga", "Cu", "Cu", "Cu", "Cu"], "cartesian_positions_angstrom": [[0.109, 2.063, -18.717], [4.03, 5.983, -18.717], [7.712, 5.761, -18.68], [3.791, 1.84, -18.679], [2.06, 0.11, -18.655], [5.982, 4.03, -18.654], [5.763, 7.715, -18.603], [1.843, 3.794, -18.603], [5.878, 1.966, -17.163], [1.957, 5.887, -17.163], [0.007, 7.84, -17.119], [3.927, 3.919, -17.119], [4.153, 6.124, -16.004], [0.233, 2.204, -16.004], [7.629, 5.666, -15.949], [3.708, 1.746, -15.948], [1.959, 7.846, -15.494], [5.88, 3.926, -15.494], [1.977, 3.93, -15.487], [5.898, 7.85, -15.486], [1.948, 7.177, -13.118], [5.868, 3.256, -13.117], [1.972, 4.605, -13.114], [5.892, 0.685, -13.114], [3.92, 7.847, -11.855], [7.84, 3.926, -11.854], [7.841, 7.849, -11.83], [3.92, 3.928, -11.829], [0.094, 1.972, -10.424], [7.751, 5.881, -10.426], [4.014, 5.894, -10.423], [3.831, 1.96, -10.425], [5.882, 1.965, -9.101], [1.961, 5.884, -9.101], [5.882, 5.885, -8.96], [1.962, 1.965, -8.96], [5.88, 3.894, -7.636], [5.883, 0.034, -7.636], [1.963, 3.954, -7.635], [1.96, 7.814, -7.636], [3.921, 3.922, -6.243], [3.921, 0.001, -6.245], [0.0, 3.921, -6.246], [0.0, 0.001, -6.244], [3.921, 5.881, -4.852], [3.921, 1.96, -4.852], [0.0, 5.881, -4.852], [0.0, 1.96, -4.852], [5.881, 1.96, -3.465], [5.881, 5.881, -3.465], [1.96, 1.96, -3.465], [1.96, 5.881, -3.465], [5.881, 3.921, -2.079], [5.881, 0.0, -2.079], [1.96, 3.921, -2.079], [1.96, 0.0, -2.079], [0.0, 0.0, -0.693], [0.0, 3.921, -0.693], [3.921, 0.0, -0.693], [3.921, 3.921, -0.693], [0.0, 1.96, 0.693], [0.0, 5.881, 0.693], [3.921, 1.96, 0.693], [3.921, 5.881, 0.693], [1.96, 5.881, 2.079], [1.96, 1.96, 2.079], [5.881, 5.881, 2.079], [5.881, 1.96, 2.079], [1.96, 0.0, 3.465], [1.96, 3.921, 3.465], [5.881, 0.0, 3.465], [5.881, 3.921, 3.465], [3.921, 3.921, 4.852], [3.921, 0.0, 4.852], [7.841, 3.921, 4.852], [7.841, 0.0, 4.852], [3.951, 5.881, 6.246], [3.89, 1.958, 6.245], [7.813, 5.879, 6.243], [7.871, 1.961, 6.244], [1.959, 5.878, 7.567], [5.879, 1.958, 7.567], [5.883, 5.878, 7.709], [1.959, 1.955, 7.71], [1.966, 4.01, 9.033], [1.956, 7.741, 9.035], [5.885, 0.09, 9.035], [5.874, 3.822, 9.036], [0.0, 3.916, 10.438], [-0.0, 7.834, 10.461], [3.92, 7.837, 10.44], [3.92, 3.915, 10.463], [7.164, 5.863, 11.72], [0.67, 1.965, 11.719], [3.241, 1.944, 11.72], [4.59, 5.888, 11.722], [7.842, 5.843, 14.087], [3.92, 1.919, 14.088], [0.008, 1.935, 14.097], [3.929, 5.857, 14.098], [2.176, 4.112, 14.543], [6.095, 0.191, 14.544], [1.729, 7.583, 14.613], [5.646, 3.661, 14.614], [0.008, 3.893, 15.722], [3.93, 7.812, 15.728], [1.963, 1.945, 15.764], [5.885, 5.864, 15.764], [4.052, 2.065, 17.198], [0.132, 5.983, 17.2], [2.084, 4.035, 17.278], [7.744, 1.837, 17.257], [6.007, 0.114, 17.278], [3.825, 5.754, 17.258], [5.793, 3.788, 17.324], [1.87, 7.709, 17.322], [0.031, 3.92, 18.734], [5.913, 5.88, 18.715], [1.991, 1.961, 18.714], [3.951, 0.001, 18.728], [2.115, 4.046, 20.162], [0.15, 6.006, 20.159], [4.07, 2.084, 20.157], [6.034, 0.127, 20.161], [3.833, 5.76, 20.19], [1.872, 7.715, 20.19], [5.791, 3.794, 20.192], [7.755, 1.837, 20.192], [0.036, 3.923, 21.638], [5.914, 5.884, 21.621], [1.995, 1.962, 21.622], [3.956, 0.003, 21.638]]}, "structure_relaxed_in_r2scan": {"lattice_angstrom": [[7.841, 0.0, 0.0], [0.0, 7.841, 0.0], [-1.919, -1.948, 41.741]], "species": ["Ga", "Ga", "Ga", "Ga", "Ga", "Ga", "Ga", "Ga", "Cu", "Cu", "Cu", "Cu", "Ga", "Ga", "Ga", "Ga", "Ga", "Ga", "Ga", "Ga", "Ge", "Ge", "Ge", "Ge", "Si", "Si", "Si", "Si", "Ge", "Ge", "Ge", "Ge", "Si", "Si", "Si", "Si", "Ge", "Ge", "Ge", "Ge", "Si", "Si", "Si", "Si", "Ge", "Ge", "Ge", "Ge", "Si", "Si", "Si", "Si", "Ge", "Ge", "Ge", "Ge", "Si", "Si", "Si", "Si", "Ge", "Ge", "Ge", "Ge", "Si", "Si", "Si", "Si", "Ge", "Ge", "Ge", "Ge", "Si", "Si", "Si", "Si", "Ge", "Ge", "Ge", "Ge", "Si", "Si", "Si", "Si", "Ge", "Ge", "Ge", "Ge", "Si", "Si", "Si", "Si", "Ge", "Ge", "Ge", "Ge", "Ga", "Ga", "Ga", "Ga", "Ga", "Ga", "Ga", "Ga", "Cu", "Cu", "Cu", "Cu", "Ga", "Ga", "Ga", "Ga", "Ga", "Ga", "Ga", "Ga", "Cu", "Cu", "Cu", "Cu", "Ga", "Ga", "Ga", "Ga", "Ga", "Ga", "Ga", "Ga", "Cu", "Cu", "Cu", "Cu"], "cartesian_positions_angstrom": [[0.106, 2.053, -18.702], [4.027, 5.974, -18.702], [7.722, 5.78, -18.683], [3.801, 1.859, -18.683], [2.058, 0.107, -18.618], [5.979, 4.028, -18.618], [5.769, 7.724, -18.586], [1.849, 3.803, -18.586], [5.878, 1.965, -17.152], [1.958, 5.886, -17.151], [0.003, 7.842, -17.079], [3.924, 3.922, -17.079], [4.157, 6.13, -16.009], [0.236, 2.209, -16.009], [7.614, 5.65, -15.982], [3.693, 1.73, -15.981], [1.971, 7.842, -15.485], [5.892, 3.922, -15.485], [1.956, 3.932, -15.485], [5.877, 7.852, -15.485], [1.948, 7.171, -13.112], [5.869, 3.251, -13.112], [1.974, 4.604, -13.111], [5.895, 0.683, -13.111], [3.921, 7.845, -11.854], [7.842, 3.924, -11.854], [7.842, 7.846, -11.826], [3.922, 3.925, -11.827], [0.094, 1.971, -10.428], [7.748, 5.878, -10.429], [4.015, 5.891, -10.429], [3.828, 1.958, -10.43], [5.881, 1.962, -9.109], [1.961, 5.884, -9.109], [5.881, 5.884, -8.955], [1.961, 1.963, -8.956], [5.88, 3.887, -7.641], [5.883, 0.038, -7.64], [1.962, 3.958, -7.641], [1.959, 7.808, -7.641], [3.921, 3.921, -6.247], [3.921, 0.0, -6.249], [0.0, 3.921, -6.249], [0.0, 0.0, -6.246], [3.921, 5.881, -4.852], [3.921, 1.96, -4.852], [0.0, 5.881, -4.852], [0.0, 1.96, -4.852], [5.881, 1.96, -3.465], [5.881, 5.881, -3.465], [1.96, 1.96, -3.465], [1.96, 5.881, -3.465], [5.881, 3.921, -2.079], [5.881, 0.0, -2.079], [1.96, 3.921, -2.079], [1.96, 0.0, -2.079], [0.0, 0.0, -0.693], [0.0, 3.921, -0.693], [3.921, 0.0, -0.693], [3.921, 3.921, -0.693], [0.0, 1.96, 0.693], [0.0, 5.881, 0.693], [3.921, 1.96, 0.693], [3.921, 5.881, 0.693], [1.96, 5.881, 2.079], [1.96, 1.96, 2.079], [5.881, 5.881, 2.079], [5.881, 1.96, 2.079], [1.96, 0.0, 3.465], [1.96, 3.921, 3.465], [5.881, 0.0, 3.465], [5.881, 3.921, 3.465], [3.921, 3.921, 4.852], [3.921, 0.0, 4.852], [7.841, 3.921, 4.852], [7.841, 0.0, 4.852], [3.955, 5.881, 6.246], [3.886, 1.959, 6.246], [7.806, 5.879, 6.247], [7.877, 1.961, 6.247], [1.96, 5.878, 7.562], [5.88, 1.957, 7.562], [5.88, 5.878, 7.715], [1.961, 1.958, 7.716], [1.965, 4.01, 9.036], [1.952, 7.744, 9.035], [5.887, 0.09, 9.036], [5.874, 3.824, 9.036], [-0.001, 3.916, 10.434], [-0.0, 7.837, 10.462], [3.919, 7.836, 10.433], [3.92, 3.916, 10.46], [7.162, 5.864, 11.72], [0.674, 1.968, 11.72], [3.242, 1.943, 11.719], [4.595, 5.889, 11.72], [7.84, 5.87, 14.092], [3.92, 1.949, 14.092], [0.01, 1.933, 14.094], [3.931, 5.854, 14.095], [2.198, 4.133, 14.586], [6.119, 0.212, 14.586], [1.72, 7.589, 14.621], [5.64, 3.668, 14.621], [0.008, 3.903, 15.686], [3.929, 7.823, 15.688], [1.967, 1.948, 15.759], [5.888, 5.869, 15.76], [4.05, 2.059, 17.191], [0.13, 5.979, 17.192], [2.073, 4.027, 17.289], [7.747, 1.848, 17.227], [5.994, 0.106, 17.289], [3.826, 5.768, 17.227], [5.801, 3.8, 17.313], [1.88, 7.721, 17.312], [0.02, 3.922, 18.732], [5.909, 5.877, 18.714], [1.988, 1.957, 18.714], [3.941, 0.002, 18.73], [2.116, 4.053, 20.161], [0.146, 6.002, 20.173], [4.066, 2.081, 20.172], [6.036, 0.133, 20.16], [3.828, 5.762, 20.176], [1.857, 7.712, 20.189], [5.777, 3.791, 20.19], [7.749, 1.841, 20.177], [0.032, 3.92, 21.635], [5.906, 5.888, 21.618], [1.986, 1.967, 21.618], [3.952, -0.001, 21.636]]}}, {"contact_face": "(001)", "contact_strains_percent": [3.8, 3.8], "area_angstrom2": 76.9, "formula": "Cu18Ga46Ge45Si40", "electron_barrier_eV": 0.86, "hole_barrier_eV": 0.18, "interface_energy_J_per_m2": 0.87, "k_mesh": [4, 4, 1], "largest_force_eV_per_angstrom": 0.045, "relaxation_settled": true, "thickest_mixed_layer_angstrom": 0.0, "contact_atoms": 64, "contact_atoms_over_3.6_angstrom_from_the_semiconductors": 54, "structure_from_the_learned_potential": {"lattice_angstrom": [[3.921, 7.841, 0.0], [-7.841, 3.921, 0.0], [-0.57, 1.951, 38.077]], "species": ["Ga", "Ga", "Ga", "Ga", "Ga", "Ga", "Ga", "Ga", "Ga", "Ga", "Ga", "Ga", "Ga", "Ga", "Ge", "Ge", "Ge", "Ge", "Ge", "Si", "Si", "Si", "Si", "Si", "Ge", "Ge", "Ge", "Ge", "Ge", "Si", "Si", "Si", "Si", "Si", "Ge", "Ge", "Ge", "Ge", "Ge", "Si", "Si", "Si", "Si", "Si", "Ge", "Ge", "Ge", "Ge", "Ge", "Si", "Si", "Si", "Si", "Si", "Ge", "Ge", "Ge", "Ge", "Ge", "Si", "Si", "Si", "Si", "Si", "Ge", "Ge", "Ge", "Ge", "Ge", "Si", "Si", "Si", "Si", "Si", "Ge", "Ge", "Ge", "Ge", "Ge", "Si", "Si", "Si", "Si", "Si", "Ge", "Ge", "Ge", "Ge", "Ge", "Si", "Si", "Si", "Si", "Si", "Ge", "Ge", "Ge", "Ge", "Ge", "Ga", "Ga", "Ga", "Ga", "Ga", "Ga", "Ga", "Ga", "Ga", "Ga", "Ga", "Ga", "Ga", "Ga", "Cu", "Cu", "Cu", "Cu", "Cu", "Cu", "Cu", "Cu", "Cu", "Ga", "Ga", "Ga", "Ga", "Ga", "Ga", "Ga", "Ga", "Ga", "Ga", "Ga", "Ga", "Ga", "Ga", "Ga", "Ga", "Ga", "Ga", "Cu", "Cu", "Cu", "Cu", "Cu", "Cu", "Cu", "Cu", "Cu"], "cartesian_positions_angstrom": [[-4.041, 7.817, -14.044], [-0.046, 2.59, -14.083], [-0.052, 9.08, -13.988], [-1.416, 6.594, -13.994], [1.318, 5.135, -13.964], [-2.585, 10.457, -13.947], [-5.293, 5.132, -13.916], [2.431, 7.784, -13.894], [-2.435, 3.98, -13.839], [-3.845, 11.623, -11.934], [0.061, 3.979, -11.936], [-4.03, 4.072, -11.892], [-0.705, 7.856, -11.799], [-3.335, 7.83, -11.712], [0.07, 1.921, -10.54], [-4.017, 2.034, -10.495], [-0.033, 5.927, -10.443], [-3.904, 9.772, -10.357], [-3.878, 5.918, -10.329], [-1.961, 1.952, -9.167], [1.94, 5.882, -9.057], [-5.884, 5.901, -9.036], [-1.936, 5.848, -8.972], [-1.964, 9.85, -8.979], [1.95, 7.863, -7.688], [-1.947, 3.86, -7.651], [1.941, 3.933, -7.637], [-1.943, 7.85, -7.62], [-5.88, 3.96, -7.602], [0.014, 7.848, -6.246], [-3.904, 3.92, -6.243], [-3.924, 7.845, -6.25], [-0.022, 0.009, -6.253], [-0.006, 3.913, -6.238], [-3.921, 1.96, -4.852], [-3.921, 5.881, -4.852], [-3.921, 9.802, -4.852], [0.0, 1.96, -4.852], [0.0, 5.881, -4.852], [1.96, 5.881, -3.465], [-1.96, 1.96, -3.465], [-1.96, 5.881, -3.465], [-1.96, 9.802, -3.465], [-5.881, 5.881, -3.465], [1.96, 7.841, -2.079], [-1.96, 3.921, -2.079], [-1.96, 7.841, -2.079], [-5.881, 3.921, -2.079], [1.96, 3.921, -2.079], [-3.921, 7.841, -0.693], [0.0, 0.0, -0.693], [0.0, 3.921, -0.693], [0.0, 7.841, -0.693], [-3.921, 3.921, -0.693], [-3.921, 9.802, 0.693], [0.0, 1.96, 0.693], [0.0, 5.881, 0.693], [-3.921, 1.96, 0.693], [-3.921, 5.881, 0.693], [-1.96, 5.881, 2.079], [-1.96, 9.802, 2.079], [-5.881, 5.881, 2.079], [1.96, 5.881, 2.079], [-1.96, 1.96, 2.079], [-1.96, 7.841, 3.465], [-5.881, 3.921, 3.465], [1.96, 3.921, 3.465], [1.96, 7.841, 3.465], [-1.96, 3.921, 3.465], [0.0, 3.921, 4.852], [0.0, 7.841, 4.852], [-3.921, 3.921, 4.852], [-3.921, 7.841, 4.852], [0.0, 0.0, 4.852], [0.003, 5.88, 6.246], [-3.927, 1.955, 6.25], [-3.918, 5.881, 6.239], [-3.914, 9.798, 6.236], [-0.003, 1.964, 6.246], [1.976, 5.871, 7.626], [-5.877, 5.891, 7.629], [-1.966, 1.951, 7.642], [-1.965, 5.89, 7.636], [-1.971, 9.775, 7.646], [-5.915, 3.917, 8.989], [-1.962, 3.93, 9.008], [1.956, 7.815, 9.027], [-5.811, 7.846, 9.036], [-1.981, 7.823, 9.077], [-3.963, 3.91, 10.365], [0.043, 3.94, 10.357], [3.909, 7.833, 10.426], [0.004, 7.811, 10.443], [-3.907, 7.834, 10.56], [-0.03, 1.996, 11.714], [-3.883, 1.966, 11.735], [-0.037, 5.837, 11.825], [-3.987, 5.774, 11.878], [-3.873, 9.862, 11.925], [-1.947, 2.541, 13.097], [-1.968, 5.17, 13.178], [-6.026, 5.767, 13.281], [1.907, 5.94, 13.32], [-1.813, 9.871, 13.316], [-5.928, 7.379, 15.216], [-1.885, 8.302, 15.273], [-7.09, 4.5, 15.3], [0.751, 7.206, 15.337], [-4.568, 3.294, 15.321], [-0.703, 4.461, 15.377], [-3.192, 5.826, 15.362], [-4.53, 9.762, 15.461], [-1.926, 1.839, 15.431], [-2.585, 10.418, 16.973], [-0.004, 9.167, 16.951], [2.755, 7.826, 16.982], [-3.899, 7.749, 16.856], [-1.146, 6.498, 16.984], [1.227, 5.215, 17.018], [-5.146, 5.268, 16.935], [-2.642, 3.819, 16.992], [0.056, 2.569, 16.934], [-7.086, 4.582, 18.484], [-4.581, 3.254, 18.521], [-1.917, 1.911, 18.504], [-4.553, 9.729, 18.472], [-1.947, 8.449, 18.422], [0.741, 7.219, 18.491], [-5.847, 7.18, 18.454], [-3.19, 5.861, 18.464], [-0.68, 4.498, 18.523], [-7.116, 4.577, 20.969], [-4.51, 3.177, 21.012], [-1.917, 1.945, 21.014], [-4.537, 9.751, 20.971], [-1.948, 8.522, 20.914], [0.769, 7.074, 20.969], [-5.79, 7.077, 20.949], [-3.195, 5.844, 20.969], [-0.642, 4.558, 21.004], [-2.63, 10.472, 22.47], [0.059, 8.98, 22.474], [2.705, 7.851, 22.513], [-3.875, 7.78, 22.518], [-1.256, 6.625, 22.432], [1.384, 5.066, 22.48], [-5.09, 5.159, 22.521], [-2.619, 3.906, 22.591], [0.045, 2.597, 22.49]]}, "structure_relaxed_in_r2scan": {"lattice_angstrom": [[3.921, 7.841, 0.0], [-7.841, 3.921, 0.0], [-0.542, 2.005, 38.316]], "species": ["Ga", "Ga", "Ga", "Ga", "Ga", "Ga", "Ga", "Ga", "Ga", "Ga", "Ga", "Ga", "Ga", "Ga", "Ge", "Ge", "Ge", "Ge", "Ge", "Si", "Si", "Si", "Si", "Si", "Ge", "Ge", "Ge", "Ge", "Ge", "Si", "Si", "Si", "Si", "Si", "Ge", "Ge", "Ge", "Ge", "Ge", "Si", "Si", "Si", "Si", "Si", "Ge", "Ge", "Ge", "Ge", "Ge", "Si", "Si", "Si", "Si", "Si", "Ge", "Ge", "Ge", "Ge", "Ge", "Si", "Si", "Si", "Si", "Si", "Ge", "Ge", "Ge", "Ge", "Ge", "Si", "Si", "Si", "Si", "Si", "Ge", "Ge", "Ge", "Ge", "Ge", "Si", "Si", "Si", "Si", "Si", "Ge", "Ge", "Ge", "Ge", "Ge", "Si", "Si", "Si", "Si", "Si", "Ge", "Ge", "Ge", "Ge", "Ge", "Ga", "Ga", "Ga", "Ga", "Ga", "Ga", "Ga", "Ga", "Ga", "Ga", "Ga", "Ga", "Ga", "Ga", "Cu", "Cu", "Cu", "Cu", "Cu", "Cu", "Cu", "Cu", "Cu", "Ga", "Ga", "Ga", "Ga", "Ga", "Ga", "Ga", "Ga", "Ga", "Ga", "Ga", "Ga", "Ga", "Ga", "Ga", "Ga", "Ga", "Ga", "Cu", "Cu", "Cu", "Cu", "Cu", "Cu", "Cu", "Cu", "Cu"], "cartesian_positions_angstrom": [[-4.069, 7.798, -14.119], [-0.018, 2.497, -14.081], [-0.088, 9.12, -14.031], [-1.464, 6.541, -14.003], [1.289, 5.117, -13.972], [-2.654, 10.374, -13.978], [-5.323, 5.09, -13.909], [2.463, 7.765, -13.973], [-2.43, 3.92, -13.886], [-3.901, 11.62, -11.936], [0.103, 3.951, -11.925], [-3.974, 4.088, -11.89], [-0.708, 7.905, -11.818], [-3.327, 7.849, -11.771], [0.046, 1.901, -10.478], [-3.998, 2.068, -10.437], [-0.011, 5.951, -10.45], [-3.91, 9.765, -10.33], [-3.89, 5.962, -10.31], [-1.965, 1.955, -9.114], [1.932, 5.873, -9.035], [-5.887, 5.894, -9.012], [-1.922, 5.863, -8.98], [-1.963, 9.849, -8.96], [1.949, 7.855, -7.661], [-1.943, 3.885, -7.634], [1.942, 3.93, -7.615], [-1.945, 7.849, -7.608], [-5.882, 3.957, -7.581], [0.01, 7.847, -6.237], [-3.905, 3.919, -6.237], [-3.923, 7.843, -6.245], [-0.019, 0.008, -6.242], [-0.004, 3.912, -6.228], [-3.921, 1.96, -4.852], [-3.921, 5.881, -4.852], [-3.921, 9.802, -4.852], [0.0, 1.96, -4.852], [0.0, 5.881, -4.852], [1.96, 5.881, -3.465], [-1.96, 1.96, -3.465], [-1.96, 5.881, -3.465], [-1.96, 9.802, -3.465], [-5.881, 5.881, -3.465], [1.96, 7.841, -2.079], [-1.96, 3.921, -2.079], [-1.96, 7.841, -2.079], [-5.881, 3.921, -2.079], [1.96, 3.921, -2.079], [-3.921, 7.841, -0.693], [0.0, 0.0, -0.693], [0.0, 3.921, -0.693], [0.0, 7.841, -0.693], [-3.921, 3.921, -0.693], [-3.921, 9.802, 0.693], [0.0, 1.96, 0.693], [0.0, 5.881, 0.693], [-3.921, 1.96, 0.693], [-3.921, 5.881, 0.693], [-1.96, 5.881, 2.079], [-1.96, 9.802, 2.079], [-5.881, 5.881, 2.079], [1.96, 5.881, 2.079], [-1.96, 1.96, 2.079], [-1.96, 7.841, 3.465], [-5.881, 3.921, 3.465], [1.96, 3.921, 3.465], [1.96, 7.841, 3.465], [-1.96, 3.921, 3.465], [0.0, 3.921, 4.852], [0.0, 7.841, 4.852], [-3.921, 3.921, 4.852], [-3.921, 7.841, 4.852], [0.0, 0.0, 4.852], [-0.004, 5.88, 6.232], [-3.93, 1.956, 6.237], [-3.927, 5.882, 6.226], [-3.92, 9.797, 6.22], [-0.008, 1.965, 6.232], [1.97, 5.871, 7.597], [-5.885, 5.894, 7.607], [-1.969, 1.955, 7.62], [-1.972, 5.886, 7.609], [-1.977, 9.777, 7.618], [-5.925, 3.918, 8.947], [-1.968, 3.932, 8.978], [1.947, 7.816, 8.978], [-5.845, 7.852, 9.001], [-1.979, 7.822, 9.029], [-3.974, 3.912, 10.317], [0.022, 3.944, 10.345], [3.898, 7.833, 10.371], [0.004, 7.804, 10.392], [-3.918, 7.826, 10.479], [-0.097, 1.978, 11.676], [-3.887, 1.964, 11.674], [-0.069, 5.859, 11.798], [-4.024, 5.794, 11.797], [-3.87, 9.842, 11.827], [-1.99, 2.56, 13.105], [-2.017, 5.17, 13.157], [-6.049, 5.802, 13.227], [1.924, 5.952, 13.263], [-1.831, 9.844, 13.265], [-5.875, 7.407, 15.176], [-1.867, 8.346, 15.281], [-7.068, 4.497, 15.254], [0.748, 7.205, 15.28], [-4.494, 3.229, 15.274], [-0.672, 4.462, 15.343], [-3.227, 5.82, 15.331], [-4.445, 9.812, 15.388], [-1.926, 1.858, 15.451], [-2.48, 10.476, 17.054], [-0.003, 9.191, 17.028], [2.679, 7.788, 17.016], [-3.911, 7.758, 16.888], [-1.172, 6.459, 17.018], [1.318, 5.231, 17.068], [-5.175, 5.173, 16.989], [-2.538, 3.878, 17.082], [0.086, 2.571, 16.965], [-7.158, 4.569, 18.55], [-4.471, 3.28, 18.633], [-1.878, 1.9, 18.57], [-4.469, 9.746, 18.513], [-1.948, 8.423, 18.506], [0.703, 7.227, 18.57], [-5.805, 7.135, 18.518], [-3.216, 5.872, 18.522], [-0.593, 4.502, 18.613], [-7.069, 4.524, 21.05], [-4.508, 3.218, 21.143], [-1.94, 1.973, 21.148], [-4.535, 9.749, 21.041], [-1.94, 8.458, 21.022], [0.765, 7.165, 21.061], [-5.809, 7.181, 21.043], [-3.214, 5.872, 21.063], [-0.609, 4.505, 21.097], [-2.589, 10.388, 22.554], [0.012, 9.03, 22.65], [2.721, 7.861, 22.613], [-3.894, 7.802, 22.661], [-1.232, 6.533, 22.547], [1.364, 5.187, 22.585], [-5.154, 5.24, 22.626], [-2.599, 3.967, 22.714], [0.12, 2.541, 22.588]]}}], "notes_on_the_results": {"notes": ["at hole barriers under 0.13 eV the Fermi level is inside r²SCAN's own valence band, whose holes may hold the barrier up", "the search could add or remove atoms at the chemical potentials given, as if from a reservoir, and the interface energy includes what that gained; had the two crystals been their only source, with pure elements left over, the same cells would give 0.84 J/m², or less if those elements reacted in turn"]}, "run_times": ["structure search with the learned potential PET-MAD, 4 runs (128 to 155 atoms): 511 to 1,026 s each on 16 vCPUs (AMD EPYC, Intel Xeon).", "r²SCAN relaxation in our DFT code, 4 runs (128 to 155 atoms): 121 to 340 s each on 16 vCPUs (AMD EPYC, Intel Xeon).", "r²SCAN single point in our DFT code (128 atoms): 928 s on 16 vCPUs (AMD EPYC).", "r²SCAN single point in our DFT code (155 atoms): 228 s on 60 vCPUs (AMD EPYC).", "r²SCAN single point in our DFT code, 2 runs (132 to 149 atoms): 169 to 217 s each on 16 vCPUs (AMD EPYC)."]}